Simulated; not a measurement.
{"formula": "Zr3N4", "space_group": "Fd-3m", "property": "orbital make-up of the electronic states", "method": {"name": "r²SCAN, with Löwdin's projections of the states", "program": "our DFT code", "known_error": "In our tests on 61 crystals, our DFT code and VASP agreed within 0.05 eV on a centre and 1 point on a share nine times in ten, but another choice of orbitals often changes a share by 10 to 60% of itself, and typically moves a centre by 0.1 eV, or by 0.3 for an early metal's d and 0.7 for a metal's p."}, "notes": ["Our DFT code projects the states on free atoms' orbitals, made orthogonal by Löwdin's method, and our own script averages over energy, so counts and shares are approximate.", "A shell's centre is the mean energy of the middle 80% of its filled states, over all its element's atoms, and its marks are the means around their 10% and 90% points. Its count includes its share of the bonds, so a formally empty shell has one too.", "What a shell has below the lowest energy that is counted, as in the 2s bands of N, O and F, is left out, so its count can be short.", "Energies are from the valence-band top, and states are counted down to −12 eV. A shell may have gaps between its marks, so its centre is a mean and needn't be a level. Weight in a distant band can pull a mark far out, and the centre too.", "The shares of the highest filled and the lowest empty state are means over any states that are degenerate with them. Those within 0.3 eV can differ, since a flatter band nearby can outweigh that state.", "The rest of the states lies in shells that aren't named, such as most elements' outer s, or in no orbital, as between the atoms. Most metals' empty p shells aren't projected on, so their neighbours' counts and shares take in part of that weight."], "caution": "The crystal's structure or ground state is in some doubt; see the notes after the results.", "values": {"filled_shells": {"Zr 4d": {"electrons_per_atom": 2.0, "centre_eV": -2.99, "lower_mark_eV": -4.1, "upper_mark_eV": -1.5}, "N 2p": {"electrons_per_atom": 4.2, "centre_eV": -2.34, "lower_mark_eV": -3.9, "upper_mark_eV": -0.6}}, "shares_within_0.3_eV_of_the_valence_band_top_percent": {"N 2p": 93, "Zr 4d": 3, "the rest": 4}, "shares_within_0.3_eV_of_the_conduction_band_bottom_percent": {"Zr 4d": 92, "N 2p": 7, "the rest": 1}, "shares_of_the_highest_filled_state_percent": {"N 2p": 96, "the rest": 4}, "shares_of_the_lowest_empty_state_percent": {"Zr 4d": 97, "N 2p": 2}}, "structure": {"origin_choice": 2, "cell": {"a": 9.138}, "sites": [["Zr", "8a", 0.125, 0.125, 0.125], ["Zr", "16d", 0.5, 0.5, 0.5], ["N", "32e", 0.2579, 0.2579, 0.2579]], "relaxed_in": "r²SCAN", "starting_structure": "a calculated one from the Materials Project"}, "ground_state": {"method": "r²SCAN", "program": "our DFT code", "energy_above_hull_meV_per_atom": 43, "magnetic_order": "none"}, "notes_on_the_results": {"notes": ["The remaining notes are on the crystal's structure and ground state.", "The crystal lies 43 meV per atom above another structure of this formula, one from the Materials Project in space group Pnma.", "At its size, the gap in r²SCAN is typically 20 to 40% too narrow, by our tests, and can be under half the real one."]}, "run_times": {"this_property": ["Our DFT code, r²SCAN single point with density of states (14 atoms, 6×6×6 k-mesh, 11×11×11 k-mesh for the density of states): 8 s on 16 vCPUs (AMD EPYC)."]}}